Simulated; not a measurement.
{"material": "a (111) superlattice of rock-salt MgO and ZnO, with 1 and 1 planes of cations in turn, stress-free", "wanted": "its permittivity, soft modes and gap, as a capacitor's dielectric", "series": ["a (111) superlattice of rock-salt MgO and another oxide, with 1 and 1 planes of cations in turn, stress-free: that oxide changes", "a (hkl) superlattice of rock-salt MgO and ZnO, with 1 and 1 planes of cations in turn, stress-free: the layers' plane changes", "a (111) superlattice of rock-salt MgO and ZnO, stress-free: the number of planes of each changes"], "method": "Plane-wave PAW DFT in VASP 6.6.1 (a patched build, r10), at 0 K and without spin, in a neutral periodic cell, Mg₄Zn₄O₈. It has a cutoff of 600 eV, mostly the GW potentials, a correction for Pulay stress, and 32 k-points, moved a quarter of a step off Γ. The learned potential PET-MAD searched for distortions from 34 shaken starts, and PBEsol relaxed its lowest minimum. Each functional relaxed the atoms and the lattice itself, and went on downhill wherever a vibration at Γ was unstable, alone or with a strain, whose stiffness was taken from the learned potential. So only distortions with this cell's period were tried. Force constants are by central differences: along all 45 directions in PBEsol, and along the soft and polar ones (5 in r²SCAN+rVV10 and 5 in the LDA) in the others, with PBEsol's between the rest. Optical permittivities and Born charges are by perturbation theory, which VASP doesn't have for meta-GGAs. So each permittivity that is labelled r²SCAN+rVV10 has that functional's structure and forces, but PBEsol's optical part and Born charges on that structure. For fields of 1 MV/cm, the atoms are relaxed at fixed strain under the field's forces on their zero-field Born charges, with the symmetry that the field leaves. Gaps are on a finer mesh through Γ. A hybrid's is for the r²SCAN+rVV10 structure, as PBEsol's gap there plus the hybrid's change from it on a coarse mesh. The dielectric-dependent hybrid is PBE0 with its share of exact exchange set to 1 over PBEsol's mean optical permittivity there. In r²SCAN+rVV10 the force on an atom of Zn has a numerical ripple as it crosses the real-space grid. That was measured by sliding the whole crystal rigidly, at one k-point, and taken off the force constants, though some of it remains in the structure and in the values in a field. G₀W₀'s gap is likewise PBEsol's plus its change, from PBEsol's orbitals in the primitive cell, with full-frequency screening and the basis extrapolated from cutoffs of 250 and 400 eV.", "definitions": "Permittivities are relative and at fixed strain, for one domain with classical ions at 0 K, and have no part from moving walls, hopping defects or carriers. a, b and c are the conventional axes of the ideal rock-salt structure, as this cell deforms them. Where it shears them, values along a, b and c are along the three perpendicular directions that lie nearest to them. A mean is a third of the trace. A numerical range is for every force constant being 0.1 eV/Å² stiffer or softer, and a permittivity is given as over a value where a direction that carries a dipole is too flat to resolve. The permittivity between two fields is the change in electric displacement over the change in field, each applied to the relaxed cell. An axis's soft mode is the lowest transverse vibration that gives at least a tenth of the ions' permittivity along it, or else the one that gives most. Where several give about a tenth, a slight change in the forces can change which that is. A negative frequency is an imaginary one. A polar distortion is one that allows a polarisation which the ions on their ideal sites wouldn't, and may be only a dopant's off-centring. Shifts are from the nearest ideal sites, less the anions' mean shift. Their polarisation has no part from the electrons, and includes that of the atoms that move around a dopant or vacancy, which isn't ferroelectricity. Space groups hold within 0.012 Å, and coordinations are Hoppe's effective ones. A cell's framework is the bonds of the cations on Mg's sites, up to 1.3 times each one's mean length. The cell counts as its phase while it keeps most of the ideal framework's bonds, gains few others, and keeps roughly its shape, so it may be tilted, distorted, or rebuilt around a dopant.", "known_errors": ["Against measurements, where the first method is judged by marks that were set beforehand. In these checks alone, a cell with any polar distortion counts as having a 1/ε of 0, since none of the measured crystals is ferroelectric.", "1/ε of rock-salt oxides at room temperature, in r²SCAN+rVV10, PBEsol and the LDA: 4 values are off by a mean 20%, 32% and 29%, or with signs −18%, −32% and −27% (mark 20%). That passes.", "1/ε between undoped oxides or their axes, in r²SCAN+rVV10, PBEsol and the LDA: 20 changes are off by 23%, 24% and 26% of their mean size (mark 50%); the sign is right in 20, 20 and 20 of 20 (mark 80%). That passes. Scored again afterwards, with each polar cell's own permittivity: 20 changes are off by 24%, 26% and 26% of their mean size; the sign is right in 20, 19 and 20 of 20.", "The permittivity in a field has no check against measurements for such oxides.", "Undoped oxides' soft modes at room temperature, in r²SCAN+rVV10, PBEsol and the LDA: 11 values are off by a mean 17%, 27% and 15%, or with signs −14%, −27% and −9% (mark 15%). That misses.", "Undoped oxides' lattice constants at room temperature, in r²SCAN+rVV10, PBEsol and the LDA: 12 values are off by a mean 0.2%, 0.3% and 1.2%, or with signs −0.2%, −0.3% and −1.2% (mark 0.5%). That passes.", "Undoped oxides' optical permittivity, which for the first method is PBEsol's on its structure, in r²SCAN+rVV10, PBEsol and the LDA: 7 values are off by a mean 15%, 16% and 15%, or with signs 15%, 16% and 15% (mark 10%). That misses.", "Undoped oxides' gaps, mostly optical ones, in HSE06, the dielectric-dependent hybrid, r²SCAN+rVV10, PBEsol and the LDA: 18 values are off by a mean 8%, 6%, 29%, 42% and 40%, or with signs −2.6%, 3.0%, −29%, −42% and −40% (mark 10%); 11 changes are off by 38%, 20%, 38%, 48% and 43% of their mean size (mark 50%); the sign is right in 10, 11, 10, 9 and 10 of 11 (mark 80%). That passes.", "No superlattice has a check against measurements.", "Measured films of about Mg₁₃Be₃O₁₆ have a permittivity of 18 (Lee and others), nearly twice MgO's, which this method misses: r²SCAN+rVV10 gives about 9.6, against MgO's 9.5.", "A finer k-mesh moved a soft mode's force constant by up to 0.1 eV/Å² in rutile, anatase and SrTiO₃, which is about 3% of a permittivity of 100, and 30% of one of 1,000. Equivalent axes can differ by as much. Four cases were repeated whole on finer meshes, which moved their gaps by under 1%.", "In the first 63 repeats in Quantum ESPRESSO, with other potentials, PBEsol's 1/ε differed by a median 3%. Soft crystals differed more: KTaO₃'s permittivity was about 330 here and 2,500 there, and BaO's 109 and 75.", "The learned potential slightly favours polar forms. Of the first 135 cells that were searched again from another seed, two ended lower, by 1 and 4 meV per formula unit. "], "static_permittivity_normal_to_the_layers": {"r²SCAN+rVV10": 13.4, "PBEsol": 14.7, "LDA": 13.6}, "static_permittivity_along_a_b_c": {"r²SCAN+rVV10": [14.8, 14.8, 14.8], "PBEsol": [16.5, 16.5, 16.5], "LDA": [15.3, 15.3, 15.3]}, "mean_static_permittivity": {"r²SCAN+rVV10": 14.8, "PBEsol": 16.5, "LDA": 15.3}, "principal_static_permittivities": {"r²SCAN+rVV10": [13.4, 15.5, 15.5], "PBEsol": [14.7, 17.4, 17.4], "LDA": [13.6, 16.1, 16.1]}, "optical_permittivity_along_a_b_c": {"PBEsol on the r²SCAN+rVV10 structure": [4.01, 4.01, 4.01], "PBEsol": [4.03, 4.03, 4.03], "LDA": [3.92, 3.92, 3.92]}, "normal to the layers": {"static_permittivity's_numerical_range": {"r²SCAN+rVV10": [13.3, 13.5], "PBEsol": [14.5, 14.8], "LDA": [13.5, 13.7]}, "permittivity_between_fields_of_±1_MV_per_cm": {"r²SCAN+rVV10": 13.3, "PBEsol": 14.6, "LDA": 13.6}, "polarisation_gained_in_each_field_uC_per_cm2": {"r²SCAN+rVV10": [1.09, 1.09], "PBEsol": [1.21, 1.21], "LDA": [1.11, 1.11]}, "energy_stored_in_each_field_J_per_cm3": {"r²SCAN+rVV10": [0.55, 0.55], "PBEsol": [0.6, 0.6], "LDA": [0.56, 0.56]}}, "soft_mode_along_a_b_c_per_cm": {"r²SCAN+rVV10": [175, 175, 175], "PBEsol": [163, 163, 163], "LDA": [171, 171, 171]}, "its_share_of_the_ions'_permittivity": {"r²SCAN+rVV10": [0.27, 0.27, 0.27], "PBEsol": [0.3, 0.3, 0.3], "LDA": [0.3, 0.3, 0.3]}, "the_cell's_lowest_and_highest_optical_vibration_per_cm": {"PBEsol": [132, 537]}, "gap_eV": {"r²SCAN+rVV10": 3.4, "PBEsol": 2.58, "LDA": 2.88, "HSE06": 4.54, "dielectric-dependent hybrid": 5.28, "G₀W₀": 4.94}, "dielectric-dependent_hybrid's_share_of_exact_exchange": 0.249, "space_group": {"r²SCAN+rVV10": "R-3m", "PBEsol": "R-3m", "LDA": "R-3m"}, "a_b_c_A": {"r²SCAN+rVV10": [4.223, 4.223, 4.223], "PBEsol": [4.238, 4.238, 4.238], "LDA": [4.189, 4.189, 4.189]}, "angles_deg": {"r²SCAN+rVV10": [90.2, 90.2, 90.2], "PBEsol": [90.3, 90.3, 90.3], "LDA": [90.3, 90.3, 90.3]}, "volume_per_formula_unit_A3": {"r²SCAN+rVV10": 18.83, "PBEsol": 19.03, "LDA": 18.38}, "mean_polar_shift_of_Mg_along_a_b_c_A": {"r²SCAN+rVV10": [0.0, 0.0, 0.0], "PBEsol": [0.0, 0.0, 0.0], "LDA": [0.0, 0.0, 0.0]}, "what_explains_them_in_r²SCAN+rVV10": {"by_element": {"Mg": {"mean_bond_A": 2.091, "shortest_bond_A": 2.091, "coordination": 6.0, "largest_shift_A": 0.0, "mean_PBEsol_born_charge_along_a_b_c_e": [2.11, 2.11, 2.11]}, "Zn": {"mean_bond_A": 2.133, "shortest_bond_A": 2.133, "coordination": 6.0, "largest_shift_A": 0.0, "mean_PBEsol_born_charge_along_a_b_c_e": [2.21, 2.21, 2.21]}, "O": {"largest_shift_A": 0.04, "mean_PBEsol_born_charge_along_a_b_c_e": [-2.16, -2.16, -2.16]}}, "framework's_bonds": {"ideal": 48, "lost": 0, "new": 0}, "valence_edge": {"over_the_mean_potential_at_the_oxygen_cores_eV": 122.14, "elements'_shares": {"O": 0.79, "Zn": 0.2}}, "conduction_edge": {"over_the_mean_potential_at_the_oxygen_cores_eV": 125.54, "elements'_shares": {"O": 0.44, "Zn": 0.41, "Mg": 0.14}}}, "changes": {"from": "rock-salt MgO, stress-free", "1000 over the mean static permittivity": {"r²SCAN+rVV10": -38.1, "PBEsol": -38.4, "LDA": -40.8, "methods_agree_on_the_sign": "yes"}, "the gap, in eV": {"r²SCAN+rVV10": -2.35, "PBEsol": -2.07, "LDA": -2.16, "HSE06": -2.12, "dielectric-dependent hybrid": -2.83, "G₀W₀": -2.86, "methods_agree_on_the_sign": "yes"}}, "r²SCAN+rVV10_structure": {"cell_A": [[4.217, 4.217, -0.013], [4.217, -0.013, 4.217], [4.23, 0.0, -4.23]], "fractional_positions": {"Mg": "0.0000 0.0000 0.5000; 0.0000 0.0000 0.0000; 0.5000 0.5000 0.0000; 0.5000 0.5000 0.5000", "Zn": "0.0000 0.5000 0.0000; 0.5000 0.0000 0.0000; 0.5000 0.0000 0.5000; 0.0000 0.5000 0.5000", "O": "0.9950 0.2475 0.2525; 0.5050 0.2525 0.7475; 0.9950 0.2475 0.7525; 0.4950 0.7475 0.2525; 0.0050 0.7525 0.7475; 0.5050 0.2525 0.2475; 0.0050 0.7525 0.2475; 0.4950 0.7475 0.7525"}}, "run_times": ["a search with the learned potential PET-MAD, 3 runs (8 to 16 atoms): 26 to 43 s each on 16 vCPUs (AMD EPYC).", "PBEsol relaxation in VASP, 6 runs (8 to 16 atoms): 9 to 112 s each on 16 vCPUs (AMD EPYC, Intel Xeon).", "PBEsol forces on displaced atoms in VASP, 2 runs (16 atoms): 86 to 226 s each on 16 vCPUs (AMD EPYC, Intel Xeon).", "r²SCAN+rVV10 relaxation in VASP, 3 runs (8 to 16 atoms): 81 to 618 s each on 16 vCPUs (AMD EPYC, Intel Xeon).", "PBEsol permittivity and Born charges by perturbation theory in VASP, 3 runs (16 atoms): 111 to 325 s each on 16 vCPUs (AMD EPYC, Intel Xeon).", "r²SCAN+rVV10 forces on displaced atoms in VASP, 3 runs (16 atoms): 383 to 472 s each on 16 vCPUs (AMD EPYC, Intel Xeon).", "r²SCAN+rVV10 forces on a crystal that slides across the grid in VASP (16 atoms): 133 s on 16 vCPUs (Intel Xeon).", "r²SCAN+rVV10 relaxation under constant forces in VASP (16 atoms): 590 s on 16 vCPUs (Intel Xeon).", "r²SCAN+rVV10 levels on a fine mesh in VASP (16 atoms): 165 s on 16 vCPUs (Intel Xeon).", "PBEsol relaxation under constant forces in VASP (16 atoms): 141 s on 16 vCPUs (AMD EPYC).", "PBEsol levels on a fine mesh in VASP, 4 runs (8 to 16 atoms): 38 to 104 s each on 16 vCPUs (AMD EPYC, Intel Xeon).", "LDA relaxation in VASP, 3 runs (8 to 16 atoms): 22 to 173 s each on 16 vCPUs (AMD EPYC, Intel Xeon).", "LDA forces on displaced atoms in VASP, 2 runs (16 atoms): 42 to 256 s each on 16 vCPUs (AMD EPYC).", "LDA permittivity and Born charges by perturbation theory in VASP (16 atoms): 309 s on 16 vCPUs (AMD EPYC).", "LDA relaxation under constant forces in VASP (16 atoms): 73 s on 16 vCPUs (Intel Xeon).", "LDA levels on a fine mesh in VASP (16 atoms): 73 s on 16 vCPUs (AMD EPYC).", "HSE06 single point in VASP, 3 runs (8 to 16 atoms): 93 to 236 s each on 32 vCPUs (AMD EPYC, Intel Xeon).", "dielectric-dependent hybrid single point in VASP (16 atoms): 253 s on 32 vCPUs (AMD EPYC).", "PBEsol levels corrected by G₀W₀ in VASP (4 atoms): 200 s on 32 vCPUs (Intel Xeon)."]}